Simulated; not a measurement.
{"formula": "Cs2RbVOF5", "space_group": "I4mm", "property": "magnetic ground state among collinear orders", "method": {"name": "r²SCAN+U (U = 1 eV on V)", "program": "dft", "known_error": "On oxides and halides with a U in our tests, it told rightly whether a magnet has a net moment or is an antiferromagnet in 158 of 184, missed measured ordered moments by 0.3 μB on average, and gave an order to 10 of 11 that really have none. Its competing phases and elements may have used any of our builds. Put on one zero, their energies agreed within 0.13 meV per atom in nine of ten, but about one magnetic run in fifty ended in another state."}, "notes": ["The moments are spins alone, and a site's is that within a sphere whose radius is about 0.4 of its atom's shortest bond.", "In our tests on five chlorides and bromides, the gap in r²SCAN with a U was up to 1.5 eV too narrow. We have tested no fluoride, whose gap may be several eV too narrow.", "A U can give moments to a compound with one d electron that really has none, as it does the metal SrVO₃, and VO₂, whose ions really pair."], "caution": "Some of these results are doubtful; see the notes after them.", "values": {"magnetic_order": "ferromagnetic", "kind_of_order_is_decided_in_this_method": false, "net_moment_μB_per_formula_unit": 1.0, "magnetisation_T": 0.06, "site_moments_μB": {"V": 0.75, "O": -0.11}, "list_of_orders": [{"order": "spins opposed in half of the V–V pairs at 6.49 Å and all at 6.52 Å", "energy_meV_per_magnetic_atom": -0.1}, {"order": "spins opposed in half of the V–V pairs at 6.49 Å and half at 6.52 Å", "energy_meV_per_magnetic_atom": 0.0}, {"order": "parallel spins", "energy_meV_per_magnetic_atom": 0}, {"order": "spins opposed in all of the V–V pairs at 6.49 Å and none at 6.52 Å", "energy_meV_per_magnetic_atom": 0.0}]}, "structure": {"cell": {"a": 6.515, "c": 9.13}, "sites": [["Cs", "4b", 0, 0.5, 0], ["Rb", "2a", 0, 0, 0.2497], ["V", "2a", 0, 0, 0.7626], ["O", "2a", 0, 0, 0.9427], ["F", "2a", 0, 0, 0.541], ["F", "8c", 0.2097, 0.2097, 0.7395]], "relaxed_in": "r²SCAN+U (U = 1 eV on V)", "starting_structure": "a calculated one from the Open Quantum Materials Database"}, "ground_state": {"method": "r²SCAN+U", "program": "dft", "energy_above_hull_meV_per_atom": 0}, "notes_on_the_results": {"notes": ["By their coarse meshes of k-points, the list's energies can be several meV off.", "The lowest orders that were compared lie within 1 meV per magnetic atom of each other, so in this method the crystal would order only below about 10 K, if at all, unless other pairs of spins couple more strongly.", "The magnetic order is undecided, since the lowest states are too close to rank with confidence. One of them has opposed spins and no net moment, and the values are for another.", "No state is clearly lower than this one, of those found from five collinear starts. The list's distances and energies, per V, are from rougher runs with fewer k-points, on the structure relaxed from parallel spins. With the full k-points, and relaxed only where that promised a gain, the best other state lies 0.1 meV per V lower. That is so slight that parallel spins are shown by convention. The gap depends on the order: in r²SCAN+U and on the same k-points, another state, with opposed spins and no net moment, has a gap that is 0.08 eV wider. The list leaves out the state without moments, which lies at +967.", "The electrons with a U may settle in several states, and this is the lowest that a search found in this cell."]}}